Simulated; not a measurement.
{"formula": "Ce2Ir5B2", "space_group": "R-3m", "property": "Bader charges", "method": {"name": "r²SCAN, with Bader's analysis of the density", "program": "our DFT code", "known_error": "In our tests on over 100 crystals, our DFT code's and VASP's mean charges of an element differed by 0.01 e in the median, and by about 0.3 e at most, in perchlorates, where our DFT code's match a calculation with all the electrons."}, "notes": ["Sites are numbered by element in the order of the structure's list, and are given only where an element's atoms differ by 0.05 e or more.", "A Bader charge is not an oxidation state: in a salt it's usually smaller, and in an alloy it also counts how the atoms share the space.", "Our own script averages the atoms' charges, and gives any maximum of the density on a bond between two like atoms of a non-metal or metalloid to those atoms.", "Electrons between the atoms, as in an electride, count as an atom's unless the density has a maximum there.", "The values leave out spin–orbit coupling.", "The remaining notes are on the crystal's structure and ground state.", "r²SCAN leaves the 4f electron of trivalent Ce at the Fermi level, which can make an insulator a metal. A partly filled 4f shell has several states in r²SCAN, and a calculation can end in one that is up to 0.1 eV per atom above the lowest.", "r²SCAN can give a metal moments that are too large, or that the real one lacks, and can choose the wrong order."], "caution": "The crystal's structure or ground state is in some doubt; see the notes after the results.", "structure": {"cell": {"a": 5.492, "c": 31.444}, "sites": [["Ce", "6c", 0, 0, 0.3476], ["Ce", "6c", 0, 0, 0.4499], ["Ir", "3a", 0, 0, 0], ["Ir", "9d", 0.5, 0, 0.5], ["Ir", "18h", 0.164, 0.836, 0.929], ["B", "6c", 0, 0, 0.1177], ["B", "6c", 0, 0, 0.2167]], "relaxed_in": "r²SCAN", "starting_structure": "a measured one from the Crystallography Open Database"}, "values": {"mean_charges_e": {"Ce": 1.53, "Ir": -0.65, "B": 0.1}, "charges_of_unlike_sites_e": {"Ce1": 1.48, "Ce2": 1.58, "Ir1": -0.72, "Ir2": -0.52, "Ir3": -0.71, "B1": 0.15, "B2": 0.05}, "mean_basin_volumes_Å3": {"Ce": 17.7, "Ir": 17.7, "B": 6.5}}, "ground_state": {"method": "r²SCAN", "program": "our DFT code", "energy_above_hull_meV_per_atom": 0, "magnetic_order": "ferromagnetic", "kind_of_order_is_decided_in_this_method": false}, "notes_on_the_results": {"notes": ["The remaining notes are on the crystal's structure and ground state.", "The magnetic order is undecided, since the lowest states are too close to rank with confidence."]}, "run_times": {"this_property": ["Our DFT code, r²SCAN single point with Bader charges (18 atoms, 392 k-points, spin-polarised): 1.8 min on 16 vCPUs (AMD EPYC)."]}}